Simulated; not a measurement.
{"formula": "YAg2Sn2", "space_group": "I4/mmm", "property": "electric field gradients and quadrupole couplings", "method": {"name": "r²SCAN", "program": "dft", "known_error": "In our tests on 74 crystals, 83 quadrupole couplings of various elements lay typically 10% from the measured ones, and within 25% four times in five, though small ones can be far off."}, "notes": ["The gradients are for atoms at rest. Vzz is the tensor's principal value of largest size.", "Spin–orbit coupling is left out, which can move the gradients at and beside Sn. In our tests it moved some heavy elements' by next to nothing, and Bi's in Bi₂Se₃ by over half.", "The remaining notes are on the crystal's structure and ground state.", "r²SCAN puts grey tin, the reference for Sn, about 0.1 eV per atom too far below white tin, the metal (against the real difference in Mehl et al., arXiv:2010.07168). So a metal's formation energy can be about 0.1 eV too high for each Sn atom, as our fit to measured intermetallics also finds, with a wide scatter. That changes its energy above the hull only where elemental Sn is a competing phase."], "caution": "Some of these results are doubtful; see the notes after them.", "values": {"sites": {"Y": {"Vzz_1e21_V_per_m2": 3.57, "asymmetry": 0.0}, "Ag": {"Vzz_1e21_V_per_m2": -2.06, "asymmetry": 0.0, "Vzz_axis": "along c"}, "Sn": {"Vzz_1e21_V_per_m2": 8.87, "asymmetry": 0.0}}}, "structure": {"cell": {"a": 4.365, "c": 12.255}, "sites": [["Y", "2a", 0, 0, 0], ["Ag", "4d", 0, 0.5, 0.25], ["Sn", "4e", 0, 0, 0.3882]], "relaxed_in": "r²SCAN", "starting_structure": "a guess, made by putting other elements into a known structure and scaling its cell"}, "ground_state": {"method": "r²SCAN", "program": "dft", "energy_above_hull_meV_per_atom": 92, "magnetic_order": "none"}, "notes_on_the_results": {"notes": ["By Löwdin's projections, Ag's d orbitals hold 9.81 electrons, and dxy + dx²−y² − (dxz + dyz)/2 − dz² is +0.02, with z along the axis of Vzz. These counts move charge from anions to cations, so they compare only between sites with like neighbours, and to about 0.03 electron. A positive imbalance makes Vzz more positive, but uneven p orbitals, which aren't counted, often outweigh it.", "At Y and Sn, a coarser mesh of k-points may change the gradient by up to a quarter, or by 0.04 × 10²¹ V/m² where it is small."]}, "run_times": {"this_property": ["r²SCAN single point with electric field gradients (5 atoms, 4,000 k-points): 10 s on 16 vCPUs (AMD EPYC).", "r²SCAN single point with electric field gradients (5 atoms, 1,728 k-points): 15 s on 4 vCPUs (AMD EPYC).", "r²SCAN single point (5 atoms, 800 k-points): 13 s on 4 vCPUs (AMD EPYC).", "Together these used 4.5 vCPU-minutes."]}}